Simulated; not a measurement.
{"formula": "Ba2Au4AlSn3", "space_group": "P-4m2", "property": "Mössbauer parameters", "of": {"nucleus": "197Au"}, "method": {"name": "r²SCAN", "program": "dft", "known_error": "Those of linear gold(I) were 11 to 38% too small, and those of square-planar gold(III) up to 1.9 mm/s off, most of all where the measured one is near zero."}, "notes": ["Spin–orbit coupling is left out, which can move the gradients at and beside Au and Sn. In our tests it moved some heavy elements' by next to nothing, and Bi's in Bi₂Se₃ by over half.", "The line was fitted to shifts from −1.47 to +2.45 mm/s, so one outside that range may be further off."], "values": {"sites": {"Au1": {"isomer_shift_mm_per_s": null, "quadrupole_splitting_mm_per_s": -0.62, "Vzz_1e21_V_per_m2": -5.83, "asymmetry": 0, "Vzz_axis": "along c"}, "Au2": {"isomer_shift_mm_per_s": null, "quadrupole_splitting_mm_per_s": -0.59, "Vzz_1e21_V_per_m2": -5.55, "asymmetry": 0, "Vzz_axis": "along c"}, "Au3": {"isomer_shift_mm_per_s": null, "quadrupole_splitting_mm_per_s": -0.34, "Vzz_1e21_V_per_m2": -3.19, "asymmetry": 0.04, "Vzz_axis": "at right angles to c"}}}, "structure": {"cell": {"a": 4.77, "c": 11.146}, "sites": [["Ba", "2g", 0, 0.5, 0.246], ["Au", "1a", 0, 0, 0], ["Au", "1b", 0.5, 0.5, 0], ["Au", "2g", 0, 0.5, 0.6195], ["Al", "1c", 0.5, 0.5, 0.5], ["Sn", "1d", 0, 0, 0.5], ["Sn", "2g", 0, 0.5, 0.87]], "relaxed_in": "r²SCAN", "starting_structure": "a calculated one from the Alexandria database"}, "ground_state": {"method": "r²SCAN", "program": "dft", "energy_above_hull_meV_per_atom": 33, "magnetic_order": "none"}, "notes_on_the_results": {"notes": ["The parameters are for atoms at rest. Velocities are for the γ ray of 77.3 keV. The splitting has the sign of eQVzz, for the ground level's tabulated quadrupole moment Q of +547 mb (Stone, IAEA, INDC(NDS)-0833, 2021). A site's number counts its element's sites in the structure's order.", "At Au1 the isomer shift comes out as +2.91 mm/s.", "At Au2 the isomer shift comes out as +2.89 mm/s.", "At Au3 the isomer shift comes out as +4.08 mm/s.", "By Löwdin's projections in the DFT code, Au1's d orbitals hold 9.66 electrons, and dxy + dx²−y² − (dxz + dyz)/2 − dz² is +0.02, with z along the axis of Vzz; Au2's d orbitals hold 9.66 electrons, and dxy + dx²−y² − (dxz + dyz)/2 − dz² is +0.01, with z along the axis of Vzz; Au3's d orbitals hold 9.59 electrons, and dxy + dx²−y² − (dxz + dyz)/2 − dz² is +0.01, with z along the axis of Vzz. These counts move charge from anions to cations, so they compare only between sites with like neighbours, and to about 0.03 electron. A positive imbalance makes Vzz more positive, but uneven p orbitals, which aren't counted, often outweigh it.", "The isomer shift is against a source in Pt, from the density at the nucleus by a straight line that is fitted to the measured shifts of 12 sites. It misses those by nearly a fifth of their range, so the shift isn't given as a value."]}, "run_times": {"this_property": ["r²SCAN single point with electric field gradients (10 atoms, 1,568 k-points): 3.8 min on 4 vCPUs (Intel Xeon).", "r²SCAN single point with electric field gradients on a coarser k-mesh as a check (10 atoms, 726 k-points): 73 s on 4 vCPUs (Intel Xeon).", "r²SCAN single point (10 atoms, 384 k-points): 52 s on 4 vCPUs (AMD EPYC).", "Together these used 24 vCPU-minutes."]}}